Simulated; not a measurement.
{"formula": "Y6Ru2Cu", "space_group": "Immm", "property": "orbital make-up of the electronic states", "method": {"name": "r²SCAN, with Löwdin's projections of the states", "program": "our DFT code", "known_error": "In our tests on 61 crystals, our DFT code and VASP agreed within 0.05 eV on a centre and 1 point on a share nine times in ten, but another choice of orbitals often changes a share by 10 to 60% of itself, and typically moves a centre by 0.1 eV, or by 0.3 for an early metal's d and 0.7 for a metal's p."}, "notes": ["Our DFT code projects the states on free atoms' orbitals, made orthogonal by Löwdin's method, and our own script averages over energy, so counts and shares are approximate.", "A shell's centre is the mean energy of the middle 80% of its filled states, over all its element's atoms, and its marks are the means around their 10% and 90% points. Its count includes its share of the bonds, so a formally empty shell has one too.", "Energies are from the Fermi level, and states are counted down to −12 eV, or −17 for Y 4d. A shell may have gaps between its marks, so its centre is a mean and needn't be a level. Weight in a distant band can pull a mark far out, and the centre too.", "Densities of states are of both spins, and are converged to about 5%, except beside narrow peaks and in dips. Those at the Fermi level are averaged over about 0.1 eV, so beside a steep edge they take in its tail.", "The rest of the states lies in shells that aren't named, such as most elements' outer s, or in no orbital, as between the atoms. Most metals' empty p shells aren't projected on, so their neighbours' counts and shares take in part of that weight.", "The d shell of Y is wide enough to take in part of the neighbours' states, so its weight in the filled states and at the Fermi level can be too high."], "structure": {"cell": {"a": 9.44, "b": 9.386, "c": 10.16}, "sites": [["Y", "8l", 0, 0.1824, 0.1711], ["Y", "8m", 0.3098, 0, 0.246], ["Y", "8n", 0.3224, 0.2737, 0], ["Ru", "4e", 0.1831, 0, 0], ["Ru", "4i", 0, 0, 0.3772], ["Cu", "2b", 0, 0.5, 0.5], ["Cu", "2d", 0.5, 0, 0.5]], "relaxed_in": "r²SCAN", "starting_structure": "a calculated one from the Alexandria database"}, "values": {"filled_shells": {"Y 4d": {"electrons_per_atom": 2.0, "centre_eV": -1.59, "lower_mark_eV": -3.1, "upper_mark_eV": -0.3}, "Ru 4d": {"electrons_per_atom": 7.6, "centre_eV": -2.07, "lower_mark_eV": -3.2, "upper_mark_eV": -0.8}, "Cu 3d": {"electrons_per_atom": 9.7, "centre_eV": -2.84, "lower_mark_eV": -3.2, "upper_mark_eV": -2.3}}, "states_at_the_fermi_level_per_eV_per_atom": 0.82, "mean_states_per_eV_per_atom_in_ranges_from_the_fermi_level": {"−1.5 to 0 eV": 0.83, "−0.3 to 0 eV": 0.79, "0 to 0.3 eV": 1.0, "0 to 1.5 eV": 0.97}, "shares_at_the_fermi_level_percent": {"Y 4d": 68, "Ru 4d": 12, "Cu 3d": 2, "the rest": 19}, "states_at_the_fermi_level_per_eV_per_atom_of_its_element": {"Y 4d": 0.84, "Ru 4d": 0.45, "Cu 3d": 0.11}}, "ground_state": {"method": "r²SCAN", "program": "our DFT code", "energy_above_hull_meV_per_atom": 72, "magnetic_order": "none"}, "notes_on_the_results": {"notes": ["Within 1.5 eV of the Fermi level the density of states, per eV and atom and averaged over about 0.1 eV, is highest (1.49) at +1.20 eV. Within 1.5 eV of the Fermi level it is lowest (0.55) at +0.85 eV."]}, "run_times": {"this_property": ["Our DFT code, r²SCAN single point with density of states (18 atoms, 6×6×6 k-mesh, 10×10×10 k-mesh for the density of states): 2.3 min on 16 vCPUs (Intel Xeon)."]}}